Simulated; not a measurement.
{"formula": "Sr4AuSn", "space_group": "C2/c", "property": "Bader charges", "method": {"name": "r²SCAN, with Bader's analysis of the density", "program": "our DFT code", "known_error": "In our tests on over 100 crystals, our DFT code's and VASP's mean charges of an element differed by 0.01 e in the median, and by about 0.3 e at most, in perchlorates, where our DFT code's match a calculation with all the electrons."}, "notes": ["Sites are numbered by element in the order of the structure's list, and are given only where an element's atoms differ by 0.05 e or more.", "A Bader charge is not an oxidation state: in a salt it's usually smaller, and in an alloy it also counts how the atoms share the space.", "Our own script averages the atoms' charges, and gives any maximum of the density on a bond between two like atoms of a non-metal or metalloid to those atoms.", "Electrons between the atoms, as in an electride, count as an atom's unless the density has a maximum there.", "The values leave out spin–orbit coupling."], "structure": {"cell": {"a": 10.341, "b": 14.984, "c": 7.449, "beta": 124.86}, "sites": [["Sr", "8f", 0.1216, 0.1804, 0.0919], ["Sr", "8f", 0.2059, 0.4452, 0.2716], ["Au", "4e", 0, 0.0041, 0.25], ["Sn", "4e", 0, 0.6344, 0.25]], "relaxed_in": "r²SCAN", "starting_structure": "a calculated one from the Alexandria database"}, "values": {"mean_charges_e": {"Sr": 1.18, "Au": -2.15, "Sn": -2.58}, "charges_of_unlike_sites_e": {"Sr1": 1.21, "Sr2": 1.16}, "mean_basin_volumes_Å3": {"Sr": 28.1, "Au": 54.7, "Sn": 69.6}}, "ground_state": {"method": "r²SCAN", "program": "our DFT code", "energy_above_hull_meV_per_atom": 92, "magnetic_order": "none"}, "run_times": {"this_property": ["Our DFT code, r²SCAN single point with Bader charges (12 atoms, 224 k-points): 19 s on 16 vCPUs (AMD EPYC)."]}}